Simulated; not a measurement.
{"formula": "CrMnP2", "space_group": "P2_1/m", "property": "plasma frequency and Fermi velocity", "method": {"name": "r²SCAN", "program": "The DFT code and BoltzTraP2 26.3.1", "known_error": "In our tests on 28 metals, its plasma frequencies missed the measured ones by 13% in the median and were mostly too high, most of all in the magnets Fe and FeSn, at 1.7 and 2.6 times the measured."}, "notes": ["BoltzTraP2 interpolated the bands from 666 irreducible k-points. The sums over the Fermi surface are at 300 K, without spin–orbit coupling. The plasma frequency is Drude's, unscreened. All electrons are taken to have one mean free path λ, which isn't calculated. Correlations that make electrons heavier are left out.", "These are the figures of the magnetic order that is given, and can change much with that order.", "The remaining notes are on the crystal's structure and ground state.", "r²SCAN puts the magnetic metals Cr, Fe and Co too low in energy beside many of their compounds, so one that has been made can seem unstable, most of all where that element is among its competing phases.", "r²SCAN can give a metal moments that are too large, or that the real one lacks, and can choose the wrong order."], "caution": "The crystal's structure or ground state is in some doubt; see the notes after the results.", "values": {"plasma_frequency_eV": 2.39, "rms_fermi_velocity_1e5_m_per_s": 2.74, "resistivity_times_mean_free_path_1e-16_ohm_m2": 25.4, "lowest_plasma_frequency_eV": 1.92, "highest_plasma_frequency_eV": 2.65, "resistivity_times_mean_free_path_along_best_axis_1e-16_ohm_m2": 20.9, "resistivity_times_mean_free_path_along_worst_axis_1e-16_ohm_m2": 37.1}, "structure": {"cell": {"a": 5.609, "b": 3.451, "c": 5.935, "beta": 89.91}, "sites": [["Cr", "2e", 0.0031, 0.25, 0.2224], ["Mn", "2e", 0.5053, 0.25, 0.2665], ["P", "2e", 0.2282, 0.25, 0.5818], ["P", "2e", 0.7307, 0.25, 0.9123]], "relaxed_in": "r²SCAN", "starting_structure": "a calculated one from the Open Quantum Materials Database"}, "ground_state": {"method": "r²SCAN", "program": "dft", "energy_above_hull_meV_per_atom": 16, "magnetic_order": "antiferromagnetic"}, "notes_on_the_results": {"notes": ["The plasma frequency is 2.65 eV at 17° from a, 2.52 along b and 1.92 at 17° from the normal to the ab plane, with a root mean square of 2.39. On their own k-mesh, these sums have 0.42 states per eV and atom at the Fermi level.", "The resistivity times λ is 20.9 × 10⁻¹⁶ Ω m² at 18° from a, 23.2 along b and 37.1 at 18° from the normal to the ab plane, with a harmonic mean of 25.4.", "The remaining notes are on the crystal's structure and ground state.", "Another structure of this formula, one from the Materials Project in space group Pmc2_1, lies 10 meV per atom below the crystal.", "Against the structure on which the magnetic orders were first compared, the lowest one's relaxation strains the crystal by up to 1.5% and shifts atoms by up to 0.17 Å."]}, "run_times": {"this_property": ["r²SCAN single point with band energies, 6 runs (16 atoms, 462 k-points, spin-polarised): from 38 s (bands at 95 k-points) to 58 s (bands at 320 k-points) on 16 vCPUs (AMD EPYC), summing to 4.9 min.", "BoltzTraP2, band interpolation and Boltzmann transport, 3 runs (16 atoms, 14 bands): from 4 s (95 irreducible k-points) to 6 s (247 irreducible k-points) on 4 vCPUs (Intel Xeon), summing to 15 s.", "Together these used 79 vCPU-minutes."]}}